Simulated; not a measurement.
{"material": "amorphous SiO₂/largely crystalline HfO₂ with an oxide layer of 50% Lu and 50% V", "family": "dipole layers between amorphous silica and largely crystalline hafnia", "design": {"dopant": "V", "codopant": "Lu", "share": 50}, "added_cations_1e14_per_cm2": {"Lu": 3.63, "V": 3.63}, "method": "Learned potentials made this structure. NEP89 quenched the two films, and PET-MAD relaxed them, and then, with every mass set to 25 u, melted the middle of the stack at 5000 K, held it at 3200 K for 4.5 ps, cooled it to 1400 K in 9 ps and then to 100 K, and relaxed it. r²SCAN at 500 eV (PAW, Γ point, dipole correction) then relaxed it for up to 12 steps, towards 0.12 eV/Å. Atoms tagged 0 stayed where the potentials put them, and those tagged 2 moved as one body. The undoped stacks' and crystalline oxides' values were calculated beforehand in the DFT code, with the same PAW files. A threshold shift is the vacuum step of a blank, which is the same stack with a layer of HfO₂, less this stack's.", "check_against_measurements": "This method missed its check: for six elements, differences between mean shifts were 0.32 V off, where 0.25 was allowed and predicting no change gives 0.44. That supports a large change's direction, and not its size. The other quantities are unchecked. No measured shift was compared for Lu. No measured shift was compared for V.", "limits": "There is no silicon channel, gate metal or fixed charge, and the layer was put at the interface by hand. The potentials have no explicit long-range electrostatics. PET-MAD's energies favour large dipoles more than r²SCAN's do, so it probably exaggerates differences between layers. The slab's free faces can set its gap. The melt's height is fixed by an assumed volume for each oxide, which the added thickness mostly repeats.", "note": "This is one small glass. Its step scatters from glass to glass by 0.6 to 1.2 V, depending on the layer, so only the mean of many is a prediction. A state's shares are as the DFT code divides it among the atoms, and another division would give other shares.", "zero_of_the_shifts": "The blank only adds HfO₂ to HfO₂, which should shift nothing, yet its vacuum step lies 0.26 ± 0.05 V from that of the stack with no layer, for an unknown cause. So the zero of these shifts is unsure by about that much, and those from the blank were mostly more negative than the measured ones. This layer's mean shift is negative from the blank and positive from the stack with no layer, so the calculation doesn't show which way it moves a threshold.", "threshold_shift_of_all_cells_V": {"mean": -0.132, "standard_error": 0.076, "cells": 128, "mean_from_the_stack_with_no_layer": 0.132}, "r2SCAN": {"vacuum_step_hafnia_less_silica_eV": -0.887, "slab_gap_eV": 1.947, "highest_filled_state_shares": {"Si": 0.0, "O": 0.93, "Hf": 0.04, "V": 0.0, "Lu": 0.03}, "lowest_empty_state_shares": {"Si": 0.02, "O": 0.28, "Hf": 0.0, "V": 0.69, "Lu": 0.01}, "threshold_shift_V": -0.593, "largest_force_left_eV_per_angstrom": 0.066, "dopants": {"Lu": {"effective_coordination_number": 5.25, "oxygen_bond_angstrom": 2.193, "share_of_its_oxygens_on_Si": 0.26, "share_of_its_oxygens_on_Hf": 0.74}, "V": {"effective_coordination_number": 3.56, "oxygen_bond_angstrom": 1.715, "share_of_its_oxygens_on_Si": 0.44, "share_of_its_oxygens_on_Hf": 0.25}}, "Si_O_Si_bridges": 41, "oxygens_on_one_Si": 14, "O_O_bonds": 0}, "structure_from_the_learned_potentials": {"cell_angstrom": [10.5, 10.5, 30.0], "elements": "Si O Si O O O O O O Si O O Si O O O Si O O O Si O O O Si O O O O O Si O Si Si Si Si Si Si O O O O O Si Si O O O Si O O Si O Si Si O O Si O Si O O O O Si O O O O O Si O O Hf O O O O O O O O Hf Hf O Hf O O Hf O O O O O O O O O Hf Hf Hf Hf Hf Hf Hf O Hf O O O O O Hf Hf Hf Hf O O O Hf O O O Hf O O O Hf O O O O O Hf Hf O O O O Hf O Hf O O O V Lu O Lu O V O O V O O O O O Lu O O O O Lu O O V", "tags": "001010011000010001111111000001010000111000110110110101100110010001101110211221221112112121212112221212111221111211212211222211222212122112121221111111111111111111111111", "positions_angstrom": [[4.132, 8.754, 6.155], [2.688, 8.373, 5.453], [7.038, 7.558, 13.526], [7.721, 10.191, 6.516], [5.973, 8.791, 13.45], [3.812, 10.216, 6.762], [1.936, 1.716, 6.273], [4.878, 3.841, 10.928], [4.18, 10.342, 14.768], [5.612, 3.394, 6.867], [0.353, 2.418, 8.363], [10.269, 0.332, 6.869], [8.254, 7.881, 8.69], [9.556, 3.156, 10.437], [8.756, 3.938, 8.125], [3.432, 5.638, 8.573], [9.342, 2.672, 8.956], [2.564, 2.81, 10.688], [3.03, 5.104, 12.096], [3.415, 8.895, 12.716], [2.69, 9.15, 11.299], [7.004, 2.424, 10.936], [0.997, 1.081, 12.944], [1.485, 6.14, 10.224], [0.407, 1.832, 6.825], [3.043, 1.366, 8.542], [9.001, 9.326, 8.673], [4.945, 4.82, 6.443], [0.233, 7.231, 5.774], [6.701, 6.529, 12.299], [9.237, 6.753, 6.213], [3.136, 8.057, 10.176], [8.638, 3.799, 6.498], [2.546, 6.866, 9.198], [3.883, 5.871, 7.018], [1.753, 7.31, 6.3], [1.55, 5.681, 11.8], [0.551, 2.951, 16.291], [0.805, 0.977, 10.278], [9.83, 2.774, 5.997], [2.514, 5.866, 6.123], [5.71, 3.415, 8.471], [1.902, 2.942, 15.357], [3.539, 3.589, 11.754], [7.04, 8.724, 6.297], [0.585, 1.604, 17.155], [8.584, 8.008, 13.373], [8.46, 1.379, 8.478], [6.169, 3.586, 10.059], [8.944, 0.781, 11.896], [4.424, 7.41, 7.043], [7.606, 6.136, 11.028], [5.634, 8.903, 5.492], [7.877, 2.026, 12.322], [9.644, 4.14, 11.707], [9.16, 6.843, 7.836], [8.917, 5.226, 5.785], [2.418, 1.37, 10.022], [7.889, 7.471, 10.175], [3.354, 1.25, 6.974], [6.888, 8.104, 7.818], [0.66, 4.352, 12.118], [7.098, 3.296, 6.201], [4.581, 2.198, 6.462], [8.854, 0.055, 7.628], [3.733, 2.652, 13.015], [8.76, 3.344, 12.775], [1.863, 7.658, 7.92], [9.062, 5.622, 11.497], [6.982, 4.989, 10.096], [4.44, 8.943, 13.98], [8.114, 7.74, 5.55], [9.146, 1.519, 24.493], [1.749, 1.403, 18.744], [5.432, 1.601, 20.651], [6.337, 1.517, 24.543], [9.146, 5.021, 24.49], [5.128, 8.346, 19.951], [1.407, 3.268, 22.731], [3.902, 8.518, 24.494], [0.445, 0.069, 19.577], [10.472, 5.108, 20.844], [4.116, 10.273, 20.375], [10.441, 10.266, 24.12], [7.896, 5.038, 20.823], [4.182, 3.305, 20.305], [3.897, 1.524, 24.489], [5.376, 3.127, 18.54], [7.774, 1.518, 23.02], [5.327, 0.091, 18.654], [3.938, 6.767, 22.534], [4.12, 7.714, 15.006], [9.152, 8.52, 24.493], [0.82, 4.326, 17.175], [0.462, 2.907, 19.605], [3.894, 5.021, 24.494], [6.336, 5.017, 24.544], [3.932, 3.275, 22.534], [6.847, 1.556, 19.153], [5.191, 6.768, 24.12], [7.305, 2.697, 15.607], [2.525, 5.019, 23.018], [9.268, 3.419, 20.484], [9.108, 6.69, 20.315], [3.815, 6.789, 20.433], [6.657, 3.268, 22.73], [10.444, 6.768, 24.115], [5.093, 5.204, 20.141], [10.494, 8.256, 20.232], [8.307, 1.476, 20.814], [2.858, 1.495, 20.684], [9.183, 3.267, 22.536], [1.217, 4.89, 19.257], [5.133, 0.474, 16.604], [7.774, 5.018, 23.019], [6.498, 8.61, 18.477], [9.186, 10.267, 22.536], [1.087, 5.019, 24.541], [8.024, 3.232, 18.925], [9.228, 10.036, 20.429], [1.086, 1.517, 24.547], [6.343, 8.52, 24.545], [6.66, 10.267, 22.728], [5.186, 3.268, 24.118], [0.829, 8.558, 17.688], [2.796, 3.435, 18.762], [6.662, 6.77, 22.733], [5.194, 10.266, 24.118], [1.41, 10.269, 22.731], [3.936, 10.265, 22.537], [2.231, 6.866, 19.124], [9.186, 6.77, 22.533], [7.06, 1.333, 17.002], [2.529, 8.519, 23.02], [2.523, 1.519, 23.02], [7.689, 6.985, 18.759], [2.702, 4.955, 20.879], [1.413, 6.77, 22.726], [2.724, 9.97, 18.889], [10.437, 3.267, 24.12], [5.249, 2.361, 15.626], [7.778, 8.518, 23.021], [1.093, 8.517, 24.543], [8.045, 8.444, 20.958], [4.484, 5.184, 15.707], [5.217, 6.643, 15.89], [2.747, 1.42, 14.229], [2.816, 8.601, 20.975], [3.776, 3.394, 16.792], [6.723, 6.766, 14.931], [0.172, 0.324, 11.751], [7.332, 4.486, 16.545], [0.448, 8.998, 14.386], [10.306, 7.629, 13.884], [1.032, 9.265, 11.545], [3.148, 0.141, 10.819], [7.165, 1.771, 13.736], [7.851, 10.148, 18.965], [5.971, 9.113, 16.638], [9.376, 5.28, 16.651], [3.347, 1.303, 17.149], [10.052, 6.61, 15.198], [9.966, 5.864, 18.598], [1.023, 6.859, 12.766], [6.685, 4.985, 18.695], [5.405, 6.705, 17.599], [9.536, 3.214, 15.701], [1.413, 8.672, 19.14]]}, "structure_after_r2SCAN": {"cell_angstrom": [10.5, 10.5, 30.0], "elements": "Si O Si O O O O O O Si O O Si O O O Si O O O Si O O O Si O O O O O Si O Si Si Si Si Si Si O O O O O Si Si O O O Si O O Si O Si Si O O Si O Si O O O O Si O O O O O Si O O Hf O O O O O O O O Hf Hf O Hf O O Hf O O O O O O O O O Hf Hf Hf Hf Hf Hf Hf O Hf O O O O O Hf Hf Hf Hf O O O Hf O O O Hf O O O Hf O O O O O Hf Hf O O O O Hf O Hf O O O V Lu O Lu O V O O V O O O O O Lu O O O O Lu O O V", "tags": "001010011000010001111111000001010000111000110110110101100110010001101110211221221112112121212112221212111221111211212211222211222212122112121221111111111111111111111111", "positions_angstrom": [[4.132, 8.754, 6.155], [2.688, 8.373, 5.453], [6.976, 7.371, 13.492], [7.721, 10.191, 6.516], [5.9, 8.585, 13.387], [3.812, 10.216, 6.762], [1.936, 1.716, 6.273], [4.924, 3.869, 10.955], [4.085, 10.046, 14.687], [5.612, 3.394, 6.867], [0.353, 2.418, 8.363], [10.269, 0.332, 6.869], [8.254, 7.881, 8.69], [9.567, 3.125, 10.436], [8.756, 3.938, 8.125], [3.432, 5.638, 8.573], [9.342, 2.672, 8.956], [2.613, 2.819, 10.657], [3.024, 5.09, 12.101], [3.352, 8.724, 12.624], [2.685, 9.113, 11.224], [7.004, 2.361, 10.852], [1.03, 0.935, 12.916], [1.494, 6.148, 10.234], [0.407, 1.832, 6.825], [3.043, 1.366, 8.542], [9.001, 9.326, 8.673], [4.945, 4.82, 6.443], [0.233, 7.231, 5.774], [6.673, 6.37, 12.238], [9.237, 6.753, 6.213], [3.191, 8.068, 10.092], [8.638, 3.799, 6.498], [2.546, 6.866, 9.198], [3.883, 5.871, 7.018], [1.753, 7.31, 6.3], [1.536, 5.644, 11.801], [0.376, 2.685, 16.099], [0.841, 0.982, 10.268], [9.83, 2.774, 5.997], [2.514, 5.866, 6.123], [5.71, 3.415, 8.471], [1.761, 2.735, 15.219], [3.566, 3.59, 11.75], [7.04, 8.724, 6.297], [0.41, 1.312, 16.927], [8.504, 7.876, 13.352], [8.46, 1.379, 8.478], [6.176, 3.565, 10.045], [8.968, 0.737, 11.808], [4.424, 7.41, 7.043], [7.628, 6.077, 10.984], [5.634, 8.903, 5.492], [7.866, 1.952, 12.232], [9.638, 4.096, 11.711], [9.16, 6.843, 7.836], [8.917, 5.226, 5.785], [2.45, 1.367, 10.032], [7.896, 7.44, 10.168], [3.354, 1.25, 6.974], [6.888, 8.104, 7.818], [0.66, 4.298, 12.111], [7.098, 3.296, 6.201], [4.581, 2.198, 6.462], [8.854, 0.055, 7.628], [3.738, 2.614, 12.977], [8.701, 3.288, 12.727], [1.863, 7.658, 7.92], [9.084, 5.585, 11.479], [7.04, 4.934, 10.034], [4.359, 8.669, 13.889], [8.114, 7.74, 5.55], [8.942, 1.152, 24.286], [1.562, 1.055, 18.51], [5.254, 1.263, 20.493], [6.133, 1.149, 24.336], [8.943, 4.654, 24.283], [4.935, 7.989, 19.785], [1.203, 2.901, 22.524], [3.698, 8.15, 24.287], [0.272, -0.3, 19.345], [10.279, 4.747, 20.645], [3.912, 9.906, 20.182], [10.237, 9.899, 23.912], [7.708, 4.683, 20.607], [3.978, 2.944, 20.129], [3.693, 1.157, 24.282], [5.195, 2.776, 18.373], [7.57, 1.151, 22.813], [5.154, -0.254, 18.519], [3.734, 6.4, 22.327], [4.029, 7.39, 14.84], [8.949, 8.152, 24.286], [0.589, 4.036, 17.016], [0.287, 2.547, 19.407], [3.69, 4.654, 24.287], [6.132, 4.65, 24.337], [3.728, 2.908, 22.327], [6.683, 1.204, 19.002], [4.987, 6.401, 23.912], [7.147, 2.415, 15.495], [2.322, 4.652, 22.811], [9.1, 3.053, 20.284], [8.93, 6.345, 20.123], [3.622, 6.432, 20.233], [6.453, 2.901, 22.523], [10.24, 6.401, 23.908], [4.89, 4.844, 19.969], [10.307, 7.917, 20.05], [8.132, 1.115, 20.619], [2.669, 1.137, 20.452], [8.979, 2.9, 22.329], [1.034, 4.561, 19.068], [4.994, 0.148, 16.489], [7.57, 4.651, 22.812], [6.346, 8.261, 18.341], [8.982, 9.899, 22.328], [0.883, 4.652, 24.334], [7.855, 2.876, 18.73], [9.063, 9.67, 20.23], [0.883, 1.15, 24.34], [6.139, 8.152, 24.338], [6.456, 9.9, 22.52], [4.982, 2.901, 23.91], [0.643, 8.198, 17.488], [2.606, 3.108, 18.569], [6.458, 6.402, 22.526], [4.99, 9.899, 23.911], [1.206, 9.901, 22.524], [3.733, 9.898, 22.329], [2.062, 6.508, 18.92], [8.983, 6.402, 22.326], [6.893, 1.011, 16.856], [2.325, 8.152, 22.812], [2.319, 1.152, 22.813], [7.521, 6.619, 18.542], [2.503, 4.598, 20.685], [1.209, 6.403, 22.518], [2.552, 9.612, 18.656], [10.233, 2.9, 23.913], [5.074, 2.031, 15.46], [7.574, 8.151, 22.814], [0.889, 8.15, 24.335], [7.838, 8.089, 20.736], [4.402, 4.852, 15.463], [5.105, 6.306, 15.742], [2.836, 1.283, 14.182], [2.599, 8.246, 20.757], [3.67, 3.128, 16.675], [6.662, 6.527, 14.864], [0.189, 0.262, 11.695], [7.122, 4.198, 16.409], [0.331, 8.87, 14.397], [10.217, 7.502, 13.866], [1.026, 9.204, 11.412], [3.166, 0.125, 10.825], [7.104, 1.61, 13.592], [7.686, 9.803, 18.776], [5.825, 8.781, 16.517], [9.183, 5.044, 16.496], [3.179, 1.015, 16.939], [9.975, 6.419, 15.13], [9.827, 5.601, 18.425], [0.971, 6.81, 12.753], [6.511, 4.635, 18.578], [5.182, 6.352, 17.452], [9.349, 2.944, 15.53], [1.229, 8.331, 18.937]]}, "run_times": ["melt and quench of 2 cells with the learned potential PET-MAD, 64 runs (168 atoms): 2,407 to 5,410 s each on 4 vCPUs (AMD EPYC, Intel Xeon).", "r²SCAN relaxation, 128 runs (168 atoms): 108 to 1,601 s each on 16 vCPUs (AMD EPYC, Intel Xeon).", "HSE06 single point, 4 runs (168 atoms): 664 to 1,218 s each on 16 vCPUs (AMD EPYC, Intel Xeon)."]}